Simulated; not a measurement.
{"formula": "Sc3Pd7Si4", "space_group": "C2/m", "property": "relaxed structure and formation energy", "method": {"name": "r²SCAN", "program": "dft", "known_error": "On alloys and other crystals with few anions or none in our tests, it missed measured formation enthalpies by 0.05 eV per atom and volumes by 1.5% on average. Its competing phases and elements may have used any of our builds. Put on one zero, their energies agreed within 0.13 meV per atom in nine of ten, but about one magnetic run in fifty ended in another state."}, "notes": ["A learned potential took the relaxation's first steps, and DFT finished it. No distortion of lower symmetry was looked for, except any that an order of spins or orbitals brings, so the crystal may be unstable against one.", "The hull is built from a list of measured and predicted phases of these elements, in the same method. Most of those were relaxed by a learned potential and then loosely by DFT, which in a few left the potential's cell as it was.", "In our tests the cohesive energies of 22 transition metals missed by 0.4 eV per atom on average, and a compound carries its elements' errors in proportion.", "The states at the Fermi level are averaged over about 0.1 eV.", "A label such as Sc1 counts that element's sites, in the structure's order.", "The formation energy is relative to hcp Sc (ferromagnetic in r²SCAN, unlike the real metal; the moments lower that metal by about 40 meV per Sc atom), fcc Pd (ferromagnetic in r²SCAN, unlike the real metal; the moments lower that metal by about 10 meV per Pd atom) and diamond Si.", "Our list of phases has no other structure of this formula, so none was compared."], "structure": {"cell": {"a": 15.022, "b": 3.91, "c": 9.134, "beta": 124.41}, "sites": [["Sc", "2a", 0, 0, 0], ["Sc", "4i", 0.3258, 0, 0.3285], ["Pd", "2c", 0, 0, 0.5], ["Pd", "4i", 0.1699, 0, 0.4242], ["Pd", "4i", 0.3063, 0, 0.9649], ["Pd", "4i", 0.4909, 0, 0.7227], ["Si", "4i", 0.1102, 0, 0.8261], ["Si", "4i", 0.3336, 0, 0.7337]], "relaxed_in": "r²SCAN", "before_relaxation": {"source": "a calculated one from the Alexandria database", "space_group": "C2/m", "cell": {"a": 15.115, "b": 3.931, "c": 9.191, "beta": 124.31}, "sites": [["Sc", "2a", 0, 0, 0], ["Sc", "4i", 0.3254, 0, 0.3279], ["Pd", "2c", 0, 0, 0.5], ["Pd", "4i", 0.1697, 0, 0.4247], ["Pd", "4i", 0.3065, 0, 0.9651], ["Pd", "4i", 0.4909, 0, 0.7219], ["Si", "4i", 0.1103, 0, 0.8263], ["Si", "4i", 0.3341, 0, 0.7347]]}}, "values": {"formation_energy_eV_per_atom": -0.899, "energy_above_hull_meV_per_atom": 17, "cohesive_energy_eV_per_atom": 5.15, "band_gap_eV": 0.0, "states_at_fermi_level_per_eV_per_atom": 0.47, "unenhanced_sommerfeld_coefficient_mJ_per_K2_per_mol_of_atoms": 1.11, "density_g_per_cm3": 7.44, "volume_Å3_per_atom": 15.81, "magnetic_order": "none", "dimensions_of_bonding": 3, "is_polar": false, "nearest_neighbours_Å": {"Pd–Si": 2.37, "Sc–Si": 2.87}, "neighbours": {"Sc1": "6 Si (2 at 2.87 and 4 at 3.02 Å) and 10 Pd (4 at 3.14, 2 at 3.22 and 4 at 3.37 Å)", "Sc2": "4 Si (2 at 2.88 and 2 at 2.89 Å) and 10 Pd at 2.91 to 3.17 Å", "Pd1": "2 Si at 2.46 Å (180° apart), 6 Pd (4 at 2.88 and 2 at 3.00 Å) and 4 Sc at 2.91 Å [cuboctahedron]", "Pd2 and Pd4": "3 Si at 2.41 to 2.49 Å, 5 Pd at 2.76 to 3.00 Å and 4 Sc at 2.93 to 3.22 Å", "Pd3": "4 Si (1 at 2.37, 1 at 2.46 and 2 at 2.52 Å), 3 Pd (1 at 2.76 and 2 at 2.89 Å) and 5 Sc (2 at 2.99, 1 at 3.17 and 2 at 3.37 Å)", "Si1": "6 Pd (2 at 2.45, 2 at 2.46 and 2 at 2.52 Å) and 3 Sc (1 at 2.87 and 2 at 2.88 Å)", "Si2": "5 Pd at 2.37 to 2.49 Å and 4 Sc (2 at 2.89 and 2 at 3.02 Å)"}, "shortest_distances_of_other_pairs_Å": {"Si–Si": 3.9, "Sc–Sc": 3.91}, "lowest_mixture_of_other_formulas": [{"formula": "ScPd2Si", "space_group": "Pnma", "share_of_atoms": 0.571, "formation_energy_eV_per_atom": -0.954, "structure_is_by_analogy": true}, {"formula": "Sc5Pd9Si7", "space_group": "P-6", "share_of_atoms": 0.3, "formation_energy_eV_per_atom": -0.944, "structure_is_by_analogy": true}, {"formula": "Pd2Si", "space_group": "P-62m", "share_of_atoms": 0.129, "formation_energy_eV_per_atom": -0.683, "structure_is_from": "the Materials Project"}], "energy_above_that_mixture_meV_per_atom": 17}, "notes_on_the_results": {"notes": ["The relaxed crystal is itself among the listed phases, one from Alexandria.", "No lower state came from starting with parallel or opposed spins."]}, "run_times": {"relaxation_and_ground_state": ["The learned potential PET-MAD, first guess at the structure, which DFT may not use (14 atoms): 11 s on 4 vCPUs (AMD EPYC).", "r²SCAN single point, 4 runs (14 atoms): from 9 s (144 k-points, light settings) to 54 s (432 k-points) on 4 vCPUs, summing to 94 s.", "r²SCAN single point, 10 runs (light settings): from 7 s (14 atoms, 144 k-points, spin-polarised) to 37 s (28 atoms, 72 k-points, spin-polarised) on 16 vCPUs, summing to 2.8 min.", "r²SCAN relaxation (14 atoms, 200 k-points, 5 steps): 77 s on 4 vCPUs (Intel Xeon Platinum 8175M).", "r²SCAN single point with band energies (14 atoms, 240 k-points, bands at 315 k-points): 3 s on one H100 GPU.", "Together these used 57 vCPU-minutes and 3 s of an H100."]}}